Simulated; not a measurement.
{"formula": "CsNdCdTe3", "space_group": "Cmcm", "property": "electronic permittivity and Born charges", "method": {"name": "HSE06 perturbation theory, with the ions held, on the structure from r²SCAN+rVV10", "program": "our DFT code", "known_error": "In our tests of HSE06 on 19 crystals without moments, the electronic permittivity was typically 2% from the measured one, and at worst 35% too low, but no tested crystal had 4f in the core."}, "notes": ["The structure's stability wasn't tested in HSE06.", "The values leave out spin–orbit coupling.", "The remaining notes are on the crystal's structure and ground state.", "Nd is calculated as trivalent, with its 4f electrons held in the core, so their moment and levels are left out. Its PAW file is pslibrary's, regenerated with an added f projector that was set by agreement with VASP.", "The gap in r²SCAN+rVV10 is typically 20 to 30% too narrow, by our tests.", "With spin–orbit coupling a gap in r²SCAN+rVV10 is usually too narrow, so it needn't be nearer the real one than the gap without.", "The ground state's values with spin–orbit coupling are our DFT code's without it, plus the changes that VASP finds in r²SCAN, since our DFT code can't add it with our PAW files that hold 4f electrons in the core."], "caution": "Some of these results are doubtful; see the notes after them.", "values": {"electronic_permittivity": null, "refractive_index": null, "principal_refractive_indices": null, "birefringence": null, "reflectance_below_the_gap": null, "electronic_polarisability_Å3_per_formula_unit": null, "electronic_permittivity_tensor": null, "born_charges_e": null}, "structure": {"cell": {"a": 4.584, "b": 16.707, "c": 12.011}, "sites": [["Cs", "4c", 0, 0.2526, 0.25], ["Nd", "4a", 0, 0, 0], ["Cd", "4c", 0, 0.5399, 0.25], ["Te", "4c", 0, 0.9349, 0.25], ["Te", "8f", 0, 0.372, 0.5514]], "relaxed_in": "r²SCAN+rVV10", "starting_structure": "a measured one from the Crystallography Open Database"}, "ground_state": {"method": "r²SCAN+rVV10", "program": "our DFT code", "energy_above_hull_meV_per_atom": 0, "magnetic_order_without_4f_moments": "none"}, "notes_on_the_results": {"notes": ["The numbers that follow are only as calculated, and are too unsure to count as results. The response to a field didn't converge with the k-points of our usual mesh, and a run on a finer one gave no result.", "Electronic permittivity ε∞, with the ions held: 6.20 along a, 4.65 along b and 6.31 along c, with a mean of 5.72. Well below the gap and above the vibrations, the mean gives a refractive index of 2.392, and the birefringence is 0.355.", "Born charges in e, as means over directions: Cs +1.45 (principal values +1.15, +1.33 and +1.88), Nd +3.71 (principal values +1.77, +4.64 and +4.72), Cd +1.57 (principal values +0.84, +1.93 and +1.95), Te1 −2.30 (principal values −3.37, −2.29 and −1.24), Te2 −2.22 (principal values −2.75, −2.28 and −1.62).", "The remaining notes are on the crystal's structure and ground state.", "The ground state's band edges weren't searched for again with spin–orbit coupling, so its gap with that may be too wide."]}, "run_times": {"this_property": ["Our DFT code, HSE06 single point (12 atoms, 12 k-points): 1.7 min on 16 vCPUs (Intel Xeon).", "Our DFT code, HSE06 DFPT permittivity and Born charges with their ground state (12 atoms, 12 k-points): 11 min on 32 vCPUs (Intel Xeon).", "Our DFT code, r²SCAN DFPT permittivity and Born charges with their ground state (12 atoms, 12 k-points): 7.0 min on 4 vCPUs (Intel Xeon).", "Our DFT code, r²SCAN DFPT permittivity and Born charges with their ground state (12 atoms, 48 k-points, 256-point k-mesh for the field's response in a reduced basis): 8.8 min on 16 vCPUs (Intel Xeon).", "Our DFT code, HSE06 DFPT permittivity and Born charges with their ground state, unfinished (12 atoms, 48 k-points): 10 h on 32 vCPUs (Intel Xeon).", "Together these used 329 vCPU-hours."]}}